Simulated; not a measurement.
{"formula": "K3NbTe2S2", "space_group": "Fmm2", "property": "relaxed structure and formation energy", "method": {"name": "r²SCAN+rVV10", "program": "dft"}, "notes": ["A learned potential took the relaxation's first steps, and DFT finished it. No distortion of lower symmetry was looked for, except any that an order of spins or orbitals brings, so the crystal may be unstable against one.", "The values with spin–orbit coupling rest on a further run, with no atom moved. All the others leave it out.", "The hull is built from a list of measured and predicted phases of these elements, in the same method. Most of those were relaxed by a learned potential and then loosely by DFT, which in a few left the potential's cell as it was.", "In our tests the cohesive energies of 22 transition metals missed by 0.4 eV per atom on average, and a compound carries its elements' errors in proportion.", "A label such as K1 counts that element's sites, in the structure's order.", "The formation energy is relative to bcc K, bcc Nb, trigonal Te and orthorhombic S₈.", "Our list of phases has no other structure of this formula, so none was compared.", "The gap in r²SCAN+rVV10 is typically 20 to 30% too narrow, by our tests."], "structure": {"cell": {"a": 10.704, "b": 12.01, "c": 8.45}, "sites": [["K", "4a", 0, 0, 0], ["K", "8b", 0.25, 0.25, 0.1053], ["Nb", "4a", 0, 0, 0.5282], ["Te", "8c", 0, 0.1841, 0.3524], ["S", "8d", 0.171, 0, 0.6828]], "relaxed_in": "r²SCAN+rVV10", "before_relaxation": {"source": "a calculated one, made by putting other elements into a structure from the Materials Project or the Crystallography Open Database and relaxing it with the learned potential PET-OMat", "space_group": "Fmm2", "cell": {"a": 11.039, "b": 12.196, "c": 8.655}, "sites": [["K", "4a", 0, 0, 0], ["K", "8b", 0.25, 0.25, 0.1148], ["Nb", "4a", 0, 0, 0.5316], ["Te", "8c", 0, 0.1823, 0.3588], ["S", "8d", 0.1667, 0, 0.6841]]}}, "values": {"formation_energy_eV_per_atom": -1.194, "energy_above_hull_meV_per_atom": 55, "cohesive_energy_eV_per_atom": 3.78, "band_gap_eV": 1.6, "gap_is_direct": true, "least_direct_gap_eV": 1.6, "density_g_per_cm3": 3.24, "volume_Å3_per_atom": 33.95, "magnetic_order": "none", "formation_energy_with_spin_orbit_eV_per_atom": -1.191, "band_gap_with_spin_orbit_eV": 1.53, "least_direct_gap_with_spin_orbit_eV": 1.53, "dimensions_of_bonding": 3, "is_polar": true, "nearest_neighbours_Å": {"Nb–S": 2.25, "Nb–Te": 2.66, "K–S": 3.19}, "neighbours": {"K1": "4 S (2 at 3.25 and 2 at 3.85 Å, the nearest two 69° apart), 4 Te (2 at 3.71 and 2 at 3.99 Å) and 1 Nb at 3.99 Å [KS₄Te₄ triangular dodecahedron]", "K2": "2 S at 3.19 Å and 4 Te (2 at 3.49 and 2 at 3.51 Å)", "Nb": "2 S at 2.25 Å (109° apart) and 2 Te at 2.66 Å [NbS₂Te₂ tetrahedron]", "Te": "1 Nb at 2.66 Å and 6 K at 3.49 to 3.99 Å", "S": "1 Nb at 2.25 Å and 4 K (2 at 3.19, 1 at 3.25 and 1 at 3.85 Å)"}, "lowest_mixture_of_other_formulas": [{"formula": "KNb2S4", "space_group": "Pbcm", "share_of_atoms": 0.438, "formation_energy_eV_per_atom": -1.458, "structure_is_by_analogy": true}, {"formula": "K2Te2", "space_group": "Pbam", "share_of_atoms": 0.312, "formation_energy_eV_per_atom": -1.014, "structure_is_by_analogy": true}, {"formula": "K5Te3", "space_group": "I4/m", "share_of_atoms": 0.25, "formation_energy_eV_per_atom": -1.177, "structure_is_from": "the Materials Project"}], "energy_above_that_mixture_meV_per_atom": 55}, "notes_on_the_results": {"notes": ["No moments survive from a start with parallel spins.", "The band gap is direct, at the zone-boundary point k = (0, 0, 1). Here k is in the reciprocal axes of the conventional cell."], "on_the_method": {"known_error": "On compounds with a large volume per atom in our tests, it missed measured formation enthalpies by 0.06 eV per atom and volumes by 1.7% on average. Its competing phases and elements may have used any of our builds. Put on one zero, their energies agreed within 0.13 meV per atom in nine of ten, but about one magnetic run in fifty ended in another state."}}, "run_times": {"relaxation_and_ground_state": ["r²SCAN+rVV10 single point, 3 runs (8 atoms): from 13 s (3×3×3 k-mesh) to 33 s (189 k-points) on 4 vCPUs (Intel Xeon), summing to 76 s.", "r²SCAN+rVV10 relaxation (8 atoms, 45 k-points, 6 steps): 18 s on 4 vCPUs (Intel Xeon).", "r²SCAN+rVV10 single point with band energies, 2 runs (8 atoms, 45 k-points): 11 s (bands at 4 k-points) and 21 s (bands at 51 k-points) on 4 vCPUs (Intel Xeon).", "r²SCAN+rVV10+SOC single point with band energies (8 atoms, 3×3×3 k-mesh, bands at 9 k-points): 10 s on 16 vCPUs (Intel Xeon).", "Together these used 11 vCPU-minutes."]}}